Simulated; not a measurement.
{"series": "On surfaces of GaF₃, a metal atom takes 1 Cl in exchange for the surface's halide", "what_changes": "the face or the site", "about": "These values are gathered from the members' own records, and the series may have further members that aren't given here. A pair of members is compared in the methods that have both. The methods disagree on it if two put it in opposite orders, each by more than any stated margin, and it's otherwise too close to tell if one is within that margin. Signs are counted likewise. A percentage is null where the mean size is within the margin. Agreement between methods doesn't show that they're right.", "quantities": [{"quantity": "the energy to take up the last ligand from its acid, in eV", "methods_and_checks": ["A model of a step in thermal atomic layer etching. Materials and reagents are varied systematically, so this pair needn't be a known or workable etch. Each value is the energy of its equation's right side less the left, so a large positive one is a very unfavourable step. What isn't in square brackets is a gas. Each gas is the one written molecule, though some would condense or form dimers, as those of Al and Ga do strongly. Plane-wave PAW DFT, with no zero-point terms. Learned potentials proposed the structures, r²SCAN+rVV10 converged them, and any other method is a single point on those. RPBE has no dispersion term, so can put a state that dispersion binds, as it does a large adsorbed molecule, far too high. This sort missed our check against the temperatures at which chlorosilanes and TiCl₄ begin to etch fluoride powders, which tests only an order. Over 17 cases, the energy of an atom's whole removal from one flat face in r²SCAN+rVV10 put 28 of 38 like pairs (74%) in the measured order, where the mark was 75% and chance gives 50%. Those cases rest on seven slabs, and no other ligand or sort of surface was tested. With two or more ligands on the atom, one search alone can miss a far lower form. "], "members": [{"member": "GaF₃(01-12) at its fivefold site", "note": "[surface] + HCl → [Ga with 1 Cl] + HF. By a learned potential, the surface with 1 Cl on its Ga atom and 1 F fewer is metastable by about 0.2 eV.", "r²SCAN+rVV10": -0.05, "HSE06-D3(BJ)": -0.1, "rev-vdW-DF2": -0.07, "RPBE": 0.17, "ωB97M-V": -0.08}, {"member": "GaF₃(01-12) at its sixfold site", "note": "[surface] + HCl → [Ga with 1 Cl] + HF.", "r²SCAN+rVV10": -0.21, "HSE06-D3(BJ)": -0.31, "rev-vdW-DF2": -0.24, "RPBE": -0.12, "ωB97M-V": -0.26}, {"member": "GaF₃(01-12) with one added GaF₃ unit", "note": "[surface] + HCl → [Ga with 1 Cl] + HF.", "r²SCAN+rVV10": -0.31, "HSE06-D3(BJ)": -0.41, "rev-vdW-DF2": -0.34, "ωB97M-V": -0.36}, {"member": "amorphous GaF₃", "note": "[surface] + HCl → [Ga with 1 Cl] + HF. Its own record lists a doubt.", "r²SCAN+rVV10": -0.36, "HSE06-D3(BJ)": -0.46, "rev-vdW-DF2": -0.38, "ωB97M-V": -0.4}]}, {"quantity": "the energy for the atom to leave with its ligands, in eV", "methods_and_checks": ["A model of a step in thermal atomic layer etching. Materials and reagents are varied systematically, so this pair needn't be a known or workable etch. Each value is the energy of its equation's right side less the left, so a large positive one is a very unfavourable step. What isn't in square brackets is a gas. Each gas is the one written molecule, though some would condense or form dimers, as those of Al and Ga do strongly. Plane-wave PAW DFT, with no zero-point terms. Learned potentials proposed the structures, r²SCAN+rVV10 converged them, and any other method is a single point on those. RPBE has no dispersion term, so can put a state that dispersion binds, as it does a large adsorbed molecule, far too high. This sort missed our check against the temperatures at which chlorosilanes and TiCl₄ begin to etch fluoride powders, which tests only an order. Over 17 cases, the energy of an atom's whole removal from one flat face in r²SCAN+rVV10 put 28 of 38 like pairs (74%) in the measured order, where the mark was 75% and chance gives 50%. Those cases rest on seven slabs, and no other ligand or sort of surface was tested. With two or more ligands on the atom, one search alone can miss a far lower form. "], "members": [{"member": "GaF₃(01-12) at its fivefold site", "note": "[Ga with 1 Cl] → [vacancy] + GaF₂Cl. By a learned potential, the surface with 1 Cl on its Ga atom and 1 F fewer is metastable by about 0.2 eV. In r²SCAN+rVV10 the vacancy can heal by 1.1 eV.", "r²SCAN+rVV10": 4.39, "HSE06-D3(BJ)": 3.86, "rev-vdW-DF2": 3.4, "RPBE": 1.72, "ωB97M-V": 4.2}, {"member": "GaF₃(01-12) at its sixfold site", "note": "[Ga with 1 Cl] → [vacancy] + GaF₂Cl. In r²SCAN+rVV10 the vacancy can heal by 1.0 eV.", "r²SCAN+rVV10": 4.46, "HSE06-D3(BJ)": 3.95, "rev-vdW-DF2": 3.46, "RPBE": 1.78, "ωB97M-V": 4.22}, {"member": "GaF₃(01-12) with one added GaF₃ unit", "note": "[Ga with 1 Cl] → [vacancy] + GaF₂Cl.", "r²SCAN+rVV10": 2.89, "HSE06-D3(BJ)": 2.43, "rev-vdW-DF2": 2.09, "RPBE": 0.88, "ωB97M-V": 2.73}, {"member": "amorphous GaF₃", "note": "[Ga with 1 Cl] → [vacancy] + GaF₂Cl. In r²SCAN+rVV10 the vacancy can heal by 0.1 eV. Its own record lists a doubt.", "r²SCAN+rVV10": 3.04, "HSE06-D3(BJ)": 2.76, "rev-vdW-DF2": 2.43, "RPBE": 1.62, "ωB97M-V": 2.96}], "agreement": {"margin": 0.03, "all methods but RPBE": {"on_each_member's_sign": {"agree": 4, "disagree": 0}, "on_each_pair's_order": {"agree": 5, "disagree": 0, "too_close_to_tell": 1}}, "all methods": {"on_each_member's_sign": {"agree": 4, "disagree": 0}, "on_each_pair's_order": {"agree": 5, "disagree": 0, "too_close_to_tell": 1}}, "HSE06-D3(BJ) against r²SCAN+rVV10": {"on_each_member's_sign": {"agree": 4, "disagree": 0}, "on_each_pair's_order": {"agree": 6, "disagree": 0}, "mean_difference": -0.445, "mean_absolute_difference_as_percent_of_the_mean_size": 12.0, "mean_absolute_difference_in_changes_between_members_as_percent_of_their_mean_size": 13.2}, "rev-vdW-DF2 against r²SCAN+rVV10": {"on_each_member's_sign": {"agree": 4, "disagree": 0}, "on_each_pair's_order": {"agree": 6, "disagree": 0}, "mean_difference": -0.85, "mean_absolute_difference_as_percent_of_the_mean_size": 23.0, "mean_absolute_difference_in_changes_between_members_as_percent_of_their_mean_size": 22.4}, "ωB97M-V against r²SCAN+rVV10": {"on_each_member's_sign": {"agree": 4, "disagree": 0}, "on_each_pair's_order": {"agree": 5, "disagree": 0, "too_close_to_tell": 1}, "mean_difference": -0.167, "mean_absolute_difference_as_percent_of_the_mean_size": 4.5, "mean_absolute_difference_in_changes_between_members_as_percent_of_their_mean_size": 8.4}, "RPBE against r²SCAN+rVV10": {"on_each_member's_sign": {"agree": 4, "disagree": 0}, "on_each_pair's_order": {"agree": 6, "disagree": 0}, "mean_difference": -2.19, "mean_absolute_difference_as_percent_of_the_mean_size": 59.4, "mean_absolute_difference_in_changes_between_members_as_percent_of_their_mean_size": 73.3}}}, {"quantity": "the energy of the whole removal from this site, in eV", "methods_and_checks": ["A model of a step in thermal atomic layer etching. Materials and reagents are varied systematically, so this pair needn't be a known or workable etch. Each value is the energy of its equation's right side less the left, so a large positive one is a very unfavourable step. What isn't in square brackets is a gas. Each gas is the one written molecule, though some would condense or form dimers, as those of Al and Ga do strongly. Plane-wave PAW DFT, with no zero-point terms. Learned potentials proposed the structures, r²SCAN+rVV10 converged them, and any other method is a single point on those. RPBE has no dispersion term, so can put a state that dispersion binds, as it does a large adsorbed molecule, far too high. This sort missed our check against the temperatures at which chlorosilanes and TiCl₄ begin to etch fluoride powders, which tests only an order. Over 17 cases, the energy of an atom's whole removal from one flat face in r²SCAN+rVV10 put 28 of 38 like pairs (74%) in the measured order, where the mark was 75% and chance gives 50%. Those cases rest on seven slabs, and no other ligand or sort of surface was tested. With two or more ligands on the atom, one search alone can miss a far lower form. "], "members": [{"member": "GaF₃(01-12) at its fivefold site", "note": "[surface] + HCl → [vacancy] + GaF₂Cl + HF. In r²SCAN+rVV10 the vacancy can heal by 1.1 eV.", "r²SCAN+rVV10": 4.34, "HSE06-D3(BJ)": 3.76, "rev-vdW-DF2": 3.33, "RPBE": 1.89, "ωB97M-V": 4.12}, {"member": "GaF₃(01-12) at its sixfold site", "note": "[surface] + HCl → [vacancy] + GaF₂Cl + HF. In r²SCAN+rVV10 the vacancy can heal by 1.0 eV.", "r²SCAN+rVV10": 4.25, "HSE06-D3(BJ)": 3.64, "rev-vdW-DF2": 3.22, "RPBE": 1.66, "ωB97M-V": 3.96}, {"member": "GaF₃(01-12) with one added GaF₃ unit", "note": "[surface] + HCl → [vacancy] + GaF₂Cl + HF.", "r²SCAN+rVV10": 2.58, "HSE06-D3(BJ)": 2.01, "rev-vdW-DF2": 1.75, "RPBE": 0.55, "ωB97M-V": 2.37}, {"member": "amorphous GaF₃", "note": "[surface] + HCl → [vacancy] + GaF₂Cl + HF. In r²SCAN+rVV10 the vacancy can heal by 0.1 eV. Its own record lists a doubt.", "r²SCAN+rVV10": 2.69, "HSE06-D3(BJ)": 2.31, "rev-vdW-DF2": 2.05, "RPBE": 1.29, "ωB97M-V": 2.55}], "agreement": {"margin": 0.03, "all methods but RPBE": {"on_each_member's_sign": {"agree": 4, "disagree": 0}, "on_each_pair's_order": {"agree": 6, "disagree": 0}}, "all methods": {"on_each_member's_sign": {"agree": 4, "disagree": 0}, "on_each_pair's_order": {"agree": 6, "disagree": 0}}, "HSE06-D3(BJ) against r²SCAN+rVV10": {"on_each_member's_sign": {"agree": 4, "disagree": 0}, "on_each_pair's_order": {"agree": 6, "disagree": 0}, "mean_difference": -0.535, "mean_absolute_difference_as_percent_of_the_mean_size": 15.4, "mean_absolute_difference_in_changes_between_members_as_percent_of_their_mean_size": 10.2}, "rev-vdW-DF2 against r²SCAN+rVV10": {"on_each_member's_sign": {"agree": 4, "disagree": 0}, "on_each_pair's_order": {"agree": 6, "disagree": 0}, "mean_difference": -0.877, "mean_absolute_difference_as_percent_of_the_mean_size": 25.3, "mean_absolute_difference_in_changes_between_members_as_percent_of_their_mean_size": 19.7}, "ωB97M-V against r²SCAN+rVV10": {"on_each_member's_sign": {"agree": 4, "disagree": 0}, "on_each_pair's_order": {"agree": 6, "disagree": 0}, "mean_difference": -0.215, "mean_absolute_difference_as_percent_of_the_mean_size": 6.2, "mean_absolute_difference_in_changes_between_members_as_percent_of_their_mean_size": 6.7}, "RPBE against r²SCAN+rVV10": {"on_each_member's_sign": {"agree": 4, "disagree": 0}, "on_each_pair's_order": {"agree": 6, "disagree": 0}, "mean_difference": -2.12, "mean_absolute_difference_as_percent_of_the_mean_size": 61.1, "mean_absolute_difference_in_changes_between_members_as_percent_of_their_mean_size": 58.3}}}, {"quantity": "the energy to take up the last ligand from another reagent, in eV", "methods_and_checks": ["A model of a step in thermal atomic layer etching. Materials and reagents are varied systematically, so this pair needn't be a known or workable etch. Each value is the energy of its equation's right side less the left, so a large positive one is a very unfavourable step. What isn't in square brackets is a gas. Each gas is the one written molecule, though some would condense or form dimers, as those of Al and Ga do strongly. Plane-wave PAW DFT, with no zero-point terms. Learned potentials proposed the structures, r²SCAN+rVV10 converged them, and any other method is a single point on those. RPBE has no dispersion term, so can put a state that dispersion binds, as it does a large adsorbed molecule, far too high. This sort missed our check against the temperatures at which chlorosilanes and TiCl₄ begin to etch fluoride powders, which tests only an order. Over 17 cases, the energy of an atom's whole removal from one flat face in r²SCAN+rVV10 put 28 of 38 like pairs (74%) in the measured order, where the mark was 75% and chance gives 50%. Those cases rest on seven slabs, and no other ligand or sort of surface was tested. With two or more ligands on the atom, one search alone can miss a far lower form. "], "members": [{"member": "GaF₃(01-12) at its fivefold site", "note": "[surface] + SiCl₄ → [Ga with 1 Cl] + SiFCl₃. By a learned potential, the surface with 1 Cl on its Ga atom and 1 F fewer is metastable by about 0.2 eV.", "r²SCAN+rVV10": -0.59, "HSE06-D3(BJ)": -0.53, "rev-vdW-DF2": -0.55, "RPBE": -0.29, "ωB97M-V": -0.6}, {"member": "GaF₃(01-12) at its sixfold site", "note": "[surface] + SiCl₄ → [Ga with 1 Cl] + SiFCl₃.", "r²SCAN+rVV10": -0.75, "HSE06-D3(BJ)": -0.75, "rev-vdW-DF2": -0.72, "RPBE": -0.58, "ωB97M-V": -0.78}, {"member": "GaF₃(01-12) with one added GaF₃ unit", "note": "[surface] + SiCl₄ → [Ga with 1 Cl] + SiFCl₃.", "r²SCAN+rVV10": -0.85, "HSE06-D3(BJ)": -0.85, "rev-vdW-DF2": -0.82, "ωB97M-V": -0.88}, {"member": "amorphous GaF₃", "note": "[surface] + SiCl₄ → [Ga with 1 Cl] + SiFCl₃. Its own record lists a doubt.", "r²SCAN+rVV10": -0.9, "HSE06-D3(BJ)": -0.89, "rev-vdW-DF2": -0.86, "ωB97M-V": -0.92}]}, {"quantity": "the energy of the whole removal from this site by that reagent, in eV", "methods_and_checks": ["A model of a step in thermal atomic layer etching. Materials and reagents are varied systematically, so this pair needn't be a known or workable etch. Each value is the energy of its equation's right side less the left, so a large positive one is a very unfavourable step. What isn't in square brackets is a gas. Each gas is the one written molecule, though some would condense or form dimers, as those of Al and Ga do strongly. Plane-wave PAW DFT, with no zero-point terms. Learned potentials proposed the structures, r²SCAN+rVV10 converged them, and any other method is a single point on those. RPBE has no dispersion term, so can put a state that dispersion binds, as it does a large adsorbed molecule, far too high. This sort missed our check against the temperatures at which chlorosilanes and TiCl₄ begin to etch fluoride powders, which tests only an order. Over 17 cases, the energy of an atom's whole removal from one flat face in r²SCAN+rVV10 put 28 of 38 like pairs (74%) in the measured order, where the mark was 75% and chance gives 50%. Those cases rest on seven slabs, and no other ligand or sort of surface was tested. With two or more ligands on the atom, one search alone can miss a far lower form. "], "members": [{"member": "GaF₃(01-12) at its fivefold site", "note": "[surface] + SiCl₄ → [vacancy] + GaF₂Cl + SiFCl₃. In r²SCAN+rVV10 the vacancy can heal by 1.1 eV.", "r²SCAN+rVV10": 3.8, "HSE06-D3(BJ)": 3.32, "rev-vdW-DF2": 2.85, "RPBE": 1.42, "ωB97M-V": 3.6}, {"member": "GaF₃(01-12) at its sixfold site", "note": "[surface] + SiCl₄ → [vacancy] + GaF₂Cl + SiFCl₃. In r²SCAN+rVV10 the vacancy can heal by 1.0 eV.", "r²SCAN+rVV10": 3.71, "HSE06-D3(BJ)": 3.2, "rev-vdW-DF2": 2.74, "RPBE": 1.2, "ωB97M-V": 3.44}, {"member": "GaF₃(01-12) with one added GaF₃ unit", "note": "[surface] + SiCl₄ → [vacancy] + GaF₂Cl + SiFCl₃.", "r²SCAN+rVV10": 2.04, "HSE06-D3(BJ)": 1.58, "rev-vdW-DF2": 1.28, "RPBE": 0.09, "ωB97M-V": 1.85}, {"member": "amorphous GaF₃", "note": "[surface] + SiCl₄ → [vacancy] + GaF₂Cl + SiFCl₃. In r²SCAN+rVV10 the vacancy can heal by 0.1 eV. Its own record lists a doubt.", "r²SCAN+rVV10": 2.14, "HSE06-D3(BJ)": 1.87, "rev-vdW-DF2": 1.57, "RPBE": 0.83, "ωB97M-V": 2.03}], "agreement": {"margin": 0.03, "all methods but RPBE": {"on_each_member's_sign": {"agree": 4, "disagree": 0}, "on_each_pair's_order": {"agree": 6, "disagree": 0}}, "all methods": {"on_each_member's_sign": {"agree": 4, "disagree": 0}, "on_each_pair's_order": {"agree": 6, "disagree": 0}}, "HSE06-D3(BJ) against r²SCAN+rVV10": {"on_each_member's_sign": {"agree": 4, "disagree": 0}, "on_each_pair's_order": {"agree": 6, "disagree": 0}, "mean_difference": -0.43, "mean_absolute_difference_as_percent_of_the_mean_size": 14.7, "mean_absolute_difference_in_changes_between_members_as_percent_of_their_mean_size": 10.8}, "rev-vdW-DF2 against r²SCAN+rVV10": {"on_each_member's_sign": {"agree": 4, "disagree": 0}, "on_each_pair's_order": {"agree": 6, "disagree": 0}, "mean_difference": -0.812, "mean_absolute_difference_as_percent_of_the_mean_size": 27.8, "mean_absolute_difference_in_changes_between_members_as_percent_of_their_mean_size": 20.3}, "ωB97M-V against r²SCAN+rVV10": {"on_each_member's_sign": {"agree": 4, "disagree": 0}, "on_each_pair's_order": {"agree": 6, "disagree": 0}, "mean_difference": -0.193, "mean_absolute_difference_as_percent_of_the_mean_size": 6.6, "mean_absolute_difference_in_changes_between_members_as_percent_of_their_mean_size": 7.2}, "RPBE against r²SCAN+rVV10": {"on_each_member's_sign": {"agree": 4, "disagree": 0}, "on_each_pair's_order": {"agree": 6, "disagree": 0}, "mean_difference": -2.04, "mean_absolute_difference_as_percent_of_the_mean_size": 69.7, "mean_absolute_difference_in_changes_between_members_as_percent_of_their_mean_size": 58.8}}}]}